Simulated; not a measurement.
{"formula": "Sr2ScMg3Sn4", "space_group": "P-4m2", "property": "plasma frequency and Fermi velocity", "method": {"name": "r²SCAN", "program": "The DFT code and BoltzTraP2 26.3.1", "known_error": "In our tests on 28 metals, its plasma frequencies missed the measured ones by 13% in the median and were mostly too high, most of all in the magnets Fe and FeSn, at 1.7 and 2.6 times the measured."}, "notes": ["BoltzTraP2 interpolated the bands from 1176 irreducible k-points. The sums over the Fermi surface are at 300 K, without spin–orbit coupling. The plasma frequency is Drude's, unscreened. All electrons are taken to have one mean free path λ, which isn't calculated. Correlations that make electrons heavier are left out."], "structure": {"cell": {"a": 4.899, "c": 11.867}, "sites": [["Sr", "2g", 0, 0.5, 0.2699], ["Sc", "1a", 0, 0, 0], ["Mg", "1b", 0.5, 0.5, 0], ["Mg", "2g", 0, 0.5, 0.6288], ["Sn", "1c", 0.5, 0.5, 0.5], ["Sn", "1d", 0, 0, 0.5], ["Sn", "2g", 0, 0.5, 0.8637]], "relaxed_in": "r²SCAN", "starting_structure": "a calculated one from the Alexandria database"}, "values": {"plasma_frequency_eV": 4.29, "rms_fermi_velocity_1e5_m_per_s": 8.31, "resistivity_times_mean_free_path_1e-16_ohm_m2": 28.6, "lowest_plasma_frequency_eV": 0.87, "highest_plasma_frequency_eV": 5.22, "resistivity_times_mean_free_path_along_best_axis_1e-16_ohm_m2": 20.0, "resistivity_times_mean_free_path_along_worst_axis_1e-16_ohm_m2": 207}, "ground_state": {"method": "r²SCAN", "program": "dft", "energy_above_hull_meV_per_atom": 63, "magnetic_order": "none"}, "notes_on_the_results": {"notes": ["The plasma frequency is 5.22 eV in the ab plane and 0.87 along c, with a root mean square of 4.29. On their own k-mesh, these sums have 0.29 states per eV and atom at the Fermi level.", "The resistivity times λ is 20.0 × 10⁻¹⁶ Ω m² in the ab plane and 207 along c, with a harmonic mean of 28.6."]}, "run_times": {"this_property": ["r²SCAN single point with band energies (10 atoms, 192 k-points, bands at 40 k-points): 27 s on 4 vCPUs (AMD EPYC).", "r²SCAN single point with band energies, 8 runs (10 atoms, 192 k-points): from 14 s (bands at 192 k-points) to 43 s (bands at 1,176 k-points) on 16 vCPUs (AMD EPYC), summing to 3.4 min.", "BoltzTraP2, band interpolation and Boltzmann transport, 5 runs (10 atoms, 2 bands): from 4 s (40 irreducible k-points) to 13 s (1,176 irreducible k-points) on 4 vCPUs (Intel Xeon), summing to 39 s.", "Together these used 59 vCPU-minutes."]}}